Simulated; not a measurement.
{"formula": "Fe8Ge2B3", "space_group": "Pmmn", "property": "relaxed structure and formation energy", "method": {"name": "r²SCAN", "program": "dft", "known_error": "On magnetic metals in our tests, it missed measured formation enthalpies by 0.08 eV per atom and volumes by 2% on average. Its competing phases and elements may have used any of our builds. Put on one zero, their energies agreed within 0.13 meV per atom in nine of ten, but about one magnetic run in fifty ended in another state."}, "notes": ["A learned potential took the relaxation's first steps, and DFT finished it. No distortion of lower symmetry was looked for, except any that an order of spins or orbitals brings, so the crystal may be unstable against one.", "The hull is built from a list of measured and predicted phases of these elements, in the same method. Most of those were relaxed by a learned potential and then loosely by DFT, which in a few left the potential's cell as it was.", "In our tests the cohesive energies of 22 transition metals missed by 0.4 eV per atom on average, and a compound carries its elements' errors in proportion.", "The states at the Fermi level are averaged over about 0.1 eV.", "A label such as Fe1 counts that element's sites, in the structure's order.", "Our list of phases has no other structure of this formula, so none was compared.", "r²SCAN puts the magnetic metals Cr, Fe and Co too low in energy beside many of their compounds, so one that has been made can seem unstable, most of all where that element is among its competing phases. In our tests, the formation energies of CoSb, Co₂P, Zr₂Co, HfCo₂, FeGe, FeSi and Cr₃Si lay about 0.1 to 0.2 eV per atom above measured ones, but those of Pt's alloys with Cr or Fe (CrPt₃, FePt, FePt₃ and Fe₃Pt) lay about as far below.", "r²SCAN can give a metal moments that are too large, or that the real one lacks, and can choose the wrong order."], "structure": {"origin_choice": 2, "cell": {"a": 2.932, "b": 14.853, "c": 6.199}, "sites": [["Fe", "2a", 0.25, 0.25, 0.0797], ["Fe", "2b", 0.25, 0.75, 0.2892], ["Fe", "4e", 0.25, 0.0321, 0.2133], ["Fe", "4e", 0.25, 0.1106, 0.6349], ["Fe", "4e", 0.25, 0.6636, 0.6585], ["Ge", "4e", 0.25, 0.6197, 0.0387], ["B", "2a", 0.25, 0.25, 0.4706], ["B", "4e", 0.25, 0.5304, 0.5356]], "relaxed_in": "r²SCAN", "before_relaxation": {"source": "a guess, made by putting other elements into another crystal's structure, and relaxing or resizing it with learned potentials", "space_group": "Pmmn", "origin_choice": 2, "cell": {"a": 2.948, "b": 14.875, "c": 6.181}, "sites": [["Fe", "2a", 0.25, 0.25, 0.0791], ["Fe", "2b", 0.25, 0.75, 0.2935], ["Fe", "4e", 0.25, 0.0318, 0.2136], ["Fe", "4e", 0.25, 0.113, 0.6318], ["Fe", "4e", 0.25, 0.6631, 0.6631], ["Ge", "4e", 0.25, 0.6192, 0.0423], ["B", "2a", 0.25, 0.25, 0.4626], ["B", "4e", 0.25, 0.5292, 0.5334]]}}, "values": {"formation_energy_eV_per_atom": -0.148, "energy_above_hull_meV_per_atom": 35, "cohesive_energy_eV_per_atom": 5.04, "band_gap_eV": 0.0, "states_at_fermi_level_per_eV_per_atom": 0.46, "unenhanced_sommerfeld_coefficient_mJ_per_K2_per_mol_of_atoms": 1.08, "density_g_per_cm3": 7.68, "volume_Å3_per_atom": 10.38, "magnetic_order": "ferromagnetic", "kind_of_order_is_decided_in_this_method": true, "net_moment_μB_per_formula_unit": 17.62, "dimensions_of_bonding": 3, "is_polar": false, "nearest_neighbours_Å": {"B–B": 1.78, "Fe–B": 2.09, "Fe–Ge": 2.45}, "neighbours": {"Fe1": "1 B at 2.42 Å, 8 Fe (4 at 2.54, 2 at 2.72 and 2 at 2.93 Å) and 4 Ge at 2.54 Å", "Fe2": "2 B at 2.09 Å (89° apart), 2 Ge at 2.48 Å and 10 Fe at 2.58 to 2.93 Å", "Fe3": "3 B (2 at 2.14 and 1 at 2.20 Å), 3 Ge (1 at 2.50 and 2 at 2.51 Å) and 7 Fe at 2.57 to 2.93 Å", "Fe4": "4 B (2 at 2.16, 1 at 2.18 and 1 at 2.31 Å), 9 Fe at 2.46 to 2.93 Å and 2 Ge at 2.50 Å", "Fe5": "3 B (2 at 2.11 and 1 at 2.12 Å), 1 Ge at 2.45 Å and 10 Fe at 2.46 to 2.93 Å", "Ge": "9 Fe at 2.45 to 2.54 Å and 2 Ge at 2.93 Å", "B1": "9 Fe at 2.09 to 2.42 Å", "B2": "2 B at 1.78 Å (111° apart) and 7 Fe at 2.12 to 2.20 Å"}, "lowest_mixture_of_other_formulas": [{"formula": "Fe2B", "space_group": "I4/mcm", "share_of_atoms": 0.692, "formation_energy_eV_per_atom": -0.243, "structure_is_from": "the Materials Project"}, {"formula": "Fe3Ge", "space_group": "Pm-3m", "share_of_atoms": 0.205, "formation_energy_eV_per_atom": -0.075, "structure_is_from": "the Materials Project"}, {"formula": "Ge", "share_of_atoms": 0.103}], "energy_above_that_mixture_meV_per_atom": 35}, "notes_on_the_results": {"notes": ["The formation energy is relative to ferromagnetic bcc Fe, diamond Ge and α-rhombohedral B.", "The relaxed crystal is itself among the listed phases, one built by analogy with a form of Ni₈Ge₂B₃."]}, "run_times": {"relaxation_and_ground_state": ["The learned potential PET-OMat, first guess at the structure, which DFT may not use (26 atoms): 11 s on 4 vCPUs (AMD EPYC).", "r²SCAN single point (26 atoms, 36 k-points, spin-polarised): 36 s on 4 vCPUs (AMD EPYC).", "r²SCAN single point, 56 runs: from 10 s (26 atoms, 180 k-points, light settings) to 77 s (26 atoms, 180 k-points, spin-polarised, light settings) on 16 vCPUs, summing to 33 min.", "r²SCAN relaxation, 6 runs (spin-polarised): from 55 s (26 atoms, 160 k-points, 7 steps) to 1.7 min (52 atoms, 84 k-points, 8 steps) on 16 vCPUs (AMD EPYC), summing to 8.4 min.", "r²SCAN single point, 2 runs (26 atoms, spin-polarised, light settings): 54 s (180 k-points) and 61 s (160 k-points) on 16 vCPUs (AMD EPYC).", "r²SCAN single point with band energies (26 atoms, 360 k-points, bands at 174 k-points, spin-polarised): 1.8 min on 16 vCPUs (AMD EPYC).", "Together these used 12 vCPU-hours."]}}